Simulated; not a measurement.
{"formula": "SrAgAu2Al2", "space_group": "P-3m1", "property": "optical response and colour of a metal", "method": {"name": "r²SCAN", "program": "dft", "known_error": "In our tests on 21 metals, its reflectance near 633 nm missed the measured one by 4 percentage points in the median, but by 19 to 28 in copper, TiN and AuAl₂, and in an earlier test by 38 in VN."}, "notes": ["The spectrum is that of independent particles, without local fields or spin–orbit coupling. The free electrons' damping isn't calculated, but taken as 0.1 eV. The transitions between bands are smeared by 0.1 eV, and their lifetimes, which would smooth peaks and dips, are left out.", "A reflectance is a flat surface's at normal incidence, and the colour is that of its mirror reflection in daylight. They and ε are means over polarisations. The film is free-standing and has that mean ε, and the sunlight is AM1.5G. The sphere is far smaller than the wavelength, and a value for a range is a mean over photon energy. The dip is the lowest clear local minimum from 390 to 750 nm, and its place is only rough.", "r²SCAN puts the filled d bands of Au too high, so any transitions from them begin too low, in a true metal by some tenths of an eV.", "The lowest plasmon is taken as the first energy at which ε₁ rises through zero with an ε₂ under 2, or under 5 if that zero is sharp. The strongest peak of energy loss can lie far higher."], "structure": {"cell": {"a": 4.42, "c": 7.506}, "sites": [["Sr", "1a", 0, 0, 0], ["Ag", "1b", 0, 0, 0.5], ["Au", "2d", "1/3", "2/3", 0.2953], ["Al", "2d", "1/3", "2/3", 0.661]], "relaxed_in": "r²SCAN", "starting_structure": "a calculated one from the Alexandria database"}, "values": {"unscreened_plasma_energy_of_free_electrons_eV": 5.33, "least_unscreened_plasma_energy_over_polarisations_eV": 1.54, "polarisation_of_plasmon_and_onset": "across c", "lowest_plasmon_eV": 7.83, "interband_onset_eV": null, "reflectance_percent": {"450 nm": 50, "550 nm": 62, "633 nm": 68, "650 nm": 69}, "permittivity_at_633_nm": {"ε1": -3.5, "ε2": 11}, "dip_in_reflectance": {"wavelength_nm": 410, "reflectance_percent": 48}, "interband_ε2": {"0.5 eV": 91, "0.75 eV": 34, "1 eV": 23, "1.25 eV": 20, "1.5 eV": 14, "2 eV": 11, "3 eV": 10, "5 eV": 3.9}, "plasmonic_quality_−ε1/ε2_at_633_nm": 0.32, "colour_CIELAB": {"L*": 83, "a*": 1, "b*": 10, "C*": 10}, "sunlight_absorbed_by_an_opaque_piece_percent": 32, "daylight_through_a_10_nm_film_percent": 31, "width_of_hyperbolic_range_eV": 0.66, "absorption_of_a_small_sphere_in_water_um2_per_um3": {"400 to 700 nm": 23, "700 to 1350 nm": 2.7}, "mean_interband_ε2_from_800_to_2500_nm": 31}, "ground_state": {"method": "r²SCAN", "program": "dft", "energy_above_hull_meV_per_atom": 29, "magnetic_order": "none"}, "notes_on_the_results": {"notes": ["The free electrons' plasma energy is 5.33 eV (6.4 across c and 1.5 along c). The plasmon is given for light polarised across c, where the crystal conducts best. With the transitions between bands, the lowest plasmon lies at 7.83 eV, where that polarisation's ε₁ rises through zero and ε₂, with the free electrons' part, is 1.8. By axis, the lowest plasmons are: 7.83 eV across c and none under 8 eV (a zero at 0.25 eV is too damped) along c.", "Up to 8 eV, the mean ε₂ of the transitions between bands has local peaks of 91 at 0.4 eV and 17 at 2.4 eV. For light polarised across c, the ε₂ of the transitions between bands is already over 1 at 0.3 eV, the lowest energy that is looked at, so no onset is given. A clear window, in which it stays under 1 just above the plasmon, is looked for only where the plasmon lies under 5 eV.", "At 633 nm, by axis, ε is −13 + 6.9i across c and 15 + 19i along c. Depending on the polarisation, it reflects 78% across c and 48% along c, a contrast of 30 points.", "The absorption of a small sphere of it in water has no strong, clear peak between 0.5 and 5 eV, but rises to 110 μm² per μm³ by 5 eV. The sphere's plasmon needs ε₁ near −3.5 and a small ε₂.", "From 0.56 eV to 1.22 eV the crystal is hyperbolic: ε₁ is negative for one polarisation and positive for another, and in both larger in size than ε₂. The loss matters least at 0.92 eV, where ε is −64 + 38i across c and 24 + 7.9i along c. Its lower end is set by the positive ε₁, and just beyond it ε is 13 + 14i along c. Its upper end is set by the positive ε₁, and just beyond it ε is 22 + 22i along c."]}, "run_times": {"this_property": ["r²SCAN single point with independent-particle optics (6 atoms, 576 k-points, 80 bands, k·p interpolation between the k-points): 52 s on 4 vCPUs (AMD EPYC)."]}}